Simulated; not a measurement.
{"material": "RhSi", "space_group": "P2_1/c (14)", "method": "Plane-wave PAW DFT in our DFT code, on a perfect, fully ordered crystal, which may really be disordered, or stable only at another pressure or temperature. The main method, r²SCAN, relaxed it at 0 K within its space group, and searched its primitive cell for a lower electronic or magnetic state. Its Fermi surface is in r²SCAN, PBEsol, LAK (the meta-GGA of Lebeda, Aschebrock and Kümmel), HSE06 and r²SCAN with spin–orbit coupling, all from that structure and any moments, with no further search. Spin–orbit coupling is left out unless it's named. The interpolated bands were cut into sheets at a row of energies, for a thermal mean at 295 K, and Chambers's formula was summed over the electrons' semiclassical orbits on them, without magnetic breakdown. Except in any section on phonons, the scattering isn't calculated. Every state is assumed to have either the same mean free path λ or the same relaxation time, whose size then cancels from the weak-field Hall coefficient.", "definitions": "The Hall tensor R is that of E = (R B) × J, and is negative for electrons. Its mean is a third of its trace. The Hall density is 1/|eR|, from that mean, and counts the carriers only for a single round pocket. ρλ is the resistivity times an equal path, and its mean is that of the mean conductivity. The Hall mobility is the size of the mean R over the mean resistivity, so in an anisotropic metal it mixes directions. It's left out where the anisotropy is extreme, or puts it above the mobility for every choice of axes. The ballistic conductance is per area of the named plane. x lies along a, y in the plane of a and b, and z at right angles to both.", "tests": "Our tests, as shares of a Hall tensor's largest component (or of 0.5e-10 m³/C, if that is more), for assumed scattering: in the main method, finer meshes and sheets moved about 4,000 metals' tensors at 0 K by a median 0.3%, about one in 100 by over 10%, and the worst by 56%. Our own sum over the triangles stands in for the orbits where the usual sheets failed, where ρλ differs over tenfold between directions, or where the tensors at 0 and 295 K lie very far apart. In PBEsol, VASP with BoltzTraP2 repeated 131 cells of up to 8 atoms within a median 2.5% for equal paths and 5% for equal times, though a tenth were over about 20% off, and the worst 73%. The finer settings moved the mean transverse magnetoresistance at 100 T nm by a median 0.3% of itself and up to 20%, where it's over 0.001%. HSE06's k-mesh is twice as coarse as the others', and neither it nor the phonons' meshes were tested.", "lab_check": "Our Hall coefficients missed their lab check, which was fixed beforehand for equal paths. In 15 nonmagnetic compounds at room temperature, two of them silicides and none an aluminide, the main method's differed from the measured ones by a median 59%, with one sign wrong, and 5 of 14 elements' signs were wrong too. For equal times the compounds' differed by 57%, with no sign wrong. With the phonons' own scattering they differed by 39%, with no sign wrong, in the 14 that gave a value. Most of the measurements are of films or were read off figures, and three doubtful ones were left out. Other studies of three of our worst misses, which we looked for only afterwards, differ from those used by up to tenfold and lie nearer to ours, so these figures may overstate our errors up to twofold.", "series": ["The Rh–Si system: Hall coefficients"], "doubts": ["Some of these results are doubtful; see the notes after them."], "with_the_phonons'_scattering": {"method": "The linearised Boltzmann equation was solved at 295 K, at each functional's own 0 K lattice and without spin–orbit coupling, with harmonic phonons and their couplings from density-functional perturbation theory. It leaves out thermal expansion, anharmonicity, defects and all other scattering. The mean free path is ρλ over the resistivity, averaged over three axes.", "no_result": {"r²SCAN": "It passed its time limit."}}, "Hall_coefficient_at_295_K_for_assumed_scattering_1e-10_m3_C": {"r²SCAN": {"equal_mean_free_paths": {"xx": -49.7, "xz": -10.3, "yy": 51.9, "zx": -21.4, "zz": 25.4, "mean": 9.2}, "equal_relaxation_times": {"xx": -47.3, "xz": -9.38, "yy": 69.2, "zx": -24.3, "zz": 32.5, "mean": 18.2}}, "PBEsol": {"equal_mean_free_paths": {"xx": -45.2, "xz": -9.63, "yy": 46.7, "zx": -18.5, "zz": 22.7, "mean": 8.09}, "equal_relaxation_times": {"xx": -44.8, "xz": -9.11, "yy": 62.0, "zx": -21.5, "zz": 28.4, "mean": 15.2}}, "LAK": {"equal_mean_free_paths": {"xx": -52.9, "xz": -10.5, "yy": 52.3, "zx": -22.3, "zz": 28.1, "mean": 9.14}, "equal_relaxation_times": {"xx": -44.8, "xz": -9.1, "yy": 73.9, "zx": -24.5, "zz": 38.3, "mean": 22.5}}, "HSE06": {"equal_mean_free_paths": {"xx": -118.0, "xz": -26.0, "yy": 136.0, "zx": -51.9, "zz": 52.0, "mean": 23.3}, "equal_relaxation_times": {"xx": -92.7, "xz": -22.9, "yy": 174.0, "zx": -54.5, "zz": 69.5, "mean": 50.3}}, "r²SCAN with spin–orbit coupling": {"equal_mean_free_paths": {"xx": -50.4, "xz": -10.6, "yy": 51.8, "zx": -22.0, "zz": 25.6, "mean": 9.01}, "equal_relaxation_times": {"xx": -46.9, "xz": -9.66, "yy": 70.0, "zx": -24.9, "zz": 33.4, "mean": 18.9}}}, "its_mean_for_equal_paths": {"sign": "All 5 methods with a value have it positive, though they share that assumption.", "range_across_methods_1e-10_m3_C": 15.2, "as_percent_of_their_mean_size": 130.0}, "from_that_mean": {"r²SCAN": {"sign": "as of holes", "Hall_density_1e22_per_cm3": 0.679, "Hall_density_per_atom": 0.0896, "Hall_mobility_for_each_nm_of_path_cm2_V_s": 0.941}, "PBEsol": {"sign": "as of holes", "Hall_density_1e22_per_cm3": 0.772, "Hall_density_per_atom": 0.102, "Hall_mobility_for_each_nm_of_path_cm2_V_s": 0.873}, "LAK": {"sign": "as of holes", "Hall_density_1e22_per_cm3": 0.683, "Hall_density_per_atom": 0.0901, "Hall_mobility_for_each_nm_of_path_cm2_V_s": 0.914}, "HSE06": {"sign": "as of holes", "Hall_density_1e22_per_cm3": 0.268, "Hall_density_per_atom": 0.0354, "Hall_mobility_for_each_nm_of_path_cm2_V_s": 1.44}, "r²SCAN with spin–orbit coupling": {"sign": "as of holes", "Hall_density_1e22_per_cm3": 0.693, "Hall_density_per_atom": 0.0914, "Hall_mobility_for_each_nm_of_path_cm2_V_s": 0.914}}, "by_band_in_r²SCAN_for_equal_paths": {"about": "The bands near the Fermi level, upwards in energy, but for those with next to no part. Two that a screw axis sticks together on a face of the zone count as one.", "bands": [{"percent_of_the_conductivity": 49.5, "part_of_the_mean_Hall_coefficient_1e-10_m3_C": 46.2}, {"percent_of_the_conductivity": 50.5, "part_of_the_mean_Hall_coefficient_1e-10_m3_C": -37.0}]}, "magnetoresistance": {"about": "The rise of the resistivity in a field, in % and to no finer than 0.001, for equal paths. It depends only on the field times the path. A mean is over fields and currents along x, y and z. These values have no lab check.", "transverse_mean": {"r²SCAN": {"100 T nm": 0.99, "1000 T nm": 68.0}, "PBEsol": {"100 T nm": 0.96, "1000 T nm": 65.0}, "LAK": {"100 T nm": 1.0, "1000 T nm": 71.0}, "HSE06": {"100 T nm": 1.4, "1000 T nm": 100.0}, "r²SCAN with spin–orbit coupling": {"100 T nm": 1.0, "1000 T nm": 69.0}}, "longitudinal_mean": {"r²SCAN": {"100 T nm": 0.11, "1000 T nm": 2.6}, "PBEsol": {"100 T nm": 0.12, "1000 T nm": 2.9}, "LAK": {"100 T nm": 0.11, "1000 T nm": 2.5}, "HSE06": {"100 T nm": 0.07, "1000 T nm": 1.4}, "r²SCAN with spin–orbit coupling": {"100 T nm": 0.11, "1000 T nm": 2.7}}, "in_r²SCAN_at_100_T_nm": {"field along x": {"current along x": 0.19, "current along y": 1.5, "current along z": 1.2}, "field along y": {"current along x": 1.3, "current along y": 0.077, "current along z": 0.86}, "field along z": {"current along x": 0.78, "current along y": 0.37, "current along z": 0.074}}}, "Fermi_surface": {"r²SCAN": {"rho_lambda_1e-16_ohm_m2": {"xx": 129.0, "xz": -3.4, "yy": 106.0, "zx": -3.4, "zz": 74.2, "mean": 97.8}, "mean_speed_1e5_m_s": 3.9, "ballistic_conductance_1e15_S_m2": {"(001)": 0.0902, "(100)": 0.0676, "(010)": 0.0684, "(110)": 0.0735, "(101)": 0.0841, "(011)": 0.0827, "(111)": 0.0833}}, "PBEsol": {"rho_lambda_1e-16_ohm_m2": {"xx": 118.0, "xz": -2.99, "yy": 100.0, "zx": -2.99, "zz": 72.0, "mean": 92.6}, "mean_speed_1e5_m_s": 3.79, "ballistic_conductance_1e15_S_m2": {"(001)": 0.0936, "(100)": 0.0722, "(010)": 0.0719, "(110)": 0.0781, "(101)": 0.0881, "(011)": 0.0867, "(111)": 0.0876}}, "LAK": {"rho_lambda_1e-16_ohm_m2": {"xx": 136.0, "xz": -2.76, "yy": 110.0, "zx": -2.76, "zz": 73.9, "mean": 100.0}, "mean_speed_1e5_m_s": 3.87, "ballistic_conductance_1e15_S_m2": {"(001)": 0.0897, "(100)": 0.0657, "(010)": 0.0664, "(110)": 0.0712, "(101)": 0.0828, "(011)": 0.081, "(111)": 0.0815}}, "HSE06": {"rho_lambda_1e-16_ohm_m2": {"xx": 224.0, "xz": -4.85, "yy": 159.0, "zx": -4.85, "zz": 128.0, "mean": 162.0}, "mean_speed_1e5_m_s": 3.87, "ballistic_conductance_1e15_S_m2": {"(001)": 0.053, "(100)": 0.0394, "(010)": 0.0447, "(110)": 0.0454, "(101)": 0.0494, "(011)": 0.0503, "(111)": 0.0499}}, "r²SCAN with spin–orbit coupling": {"rho_lambda_1e-16_ohm_m2": {"xx": 130.0, "xz": -3.43, "yy": 107.0, "zx": -3.43, "zz": 74.9, "mean": 98.5}, "mean_speed_1e5_m_s": 3.86, "ballistic_conductance_1e15_S_m2": {"(001)": 0.0895, "(100)": 0.0671, "(010)": 0.0681, "(110)": 0.073, "(101)": 0.0834, "(011)": 0.082, "(111)": 0.0826}}}, "at_0_K": {"Hall_coefficient_1e-10_m3_C": {"r²SCAN": {"equal_mean_free_paths": {"xx": -51.4, "xz": -10.1, "yy": 58.5, "zx": -22.1, "zz": 26.0, "mean": 11.0}, "equal_relaxation_times": {"xx": -50.5, "xz": -9.65, "yy": 74.0, "zx": -25.9, "zz": 32.1, "mean": 18.5}}, "PBEsol": {"equal_mean_free_paths": {"xx": -47.1, "xz": -9.38, "yy": 53.7, "zx": -19.3, "zz": 23.3, "mean": 9.98}, "equal_relaxation_times": {"xx": -47.9, "xz": -9.3, "yy": 66.6, "zx": -22.9, "zz": 27.9, "mean": 15.5}}, "LAK": {"equal_mean_free_paths": {"xx": -54.9, "xz": -10.3, "yy": 58.8, "zx": -23.3, "zz": 28.7, "mean": 10.9}, "equal_relaxation_times": {"xx": -48.4, "xz": -9.33, "yy": 79.2, "zx": -26.3, "zz": 37.9, "mean": 22.9}}, "HSE06": {"equal_mean_free_paths": {"xx": -121.0, "xz": -26.6, "yy": 140.0, "zx": -53.2, "zz": 50.9, "mean": 23.4}, "equal_relaxation_times": {"xx": -99.7, "xz": -24.3, "yy": 185.0, "zx": -58.0, "zz": 70.0, "mean": 51.9}}, "r²SCAN with spin–orbit coupling": {"equal_mean_free_paths": {"xx": -52.3, "xz": -10.4, "yy": 58.8, "zx": -22.8, "zz": 26.4, "mean": 11.0}, "equal_relaxation_times": {"xx": -50.3, "xz": -9.9, "yy": 75.1, "zx": -26.6, "zz": 33.0, "mean": 19.3}}}, "largest_change_of_a_component_with_finer_meshes_and_sheets_in_r²SCAN": {"equal_mean_free_paths": {"1e-10_m3_C": 0.039, "percent_of_the_largest_component": 0.1}, "equal_relaxation_times": {"1e-10_m3_C": 0.038, "percent_of_the_largest_component": 0.1}}}, "copper_calculated_likewise": {"Hall_coefficient_at_295_K_1e-10_m3_C": {"with_the_phonons'_scattering": {"r²SCAN": -0.399, "PBEsol": -0.389, "RPBE": -0.477}, "equal_mean_free_paths": {"r²SCAN": -0.357, "PBEsol": -0.358, "LAK": -0.35, "HSE06": -0.375}, "equal_relaxation_times": {"r²SCAN": -0.452, "PBEsol": -0.453, "LAK": -0.444, "HSE06": -0.472}}, "transverse_magnetoresistance_at_100_T_nm_percent": {"r²SCAN": 0.027, "PBEsol": 0.027, "LAK": 0.027, "HSE06": 0.028}}, "structure_in_r²SCAN": {"conventional_cell": {"lengths_A": [4.5625, 4.5674, 5.586], "angles_deg": [90.0, 114.91, 90.0]}, "primitive_vectors_A": [[4.5625, 0.0, 0.0], [0.0, 4.5674, 0.0], [-2.3526, 0.0, 5.0664]], "fractional_sites": [["Rh", 0.2, 0.1431, 0.3802], ["Rh", 0.8, 0.6431, 0.1198], ["Rh", 0.8, 0.8569, 0.6198], ["Rh", 0.2, 0.3569, 0.8802], ["Si", 0.2849, 0.6459, 0.5553], ["Si", 0.7151, 0.1459, 0.9447], ["Si", 0.7151, 0.3541, 0.4447], ["Si", 0.2849, 0.8541, 0.0553]]}, "notes_on_the_results": {"doubts": ["In HSE06 its Fermi surface is small, so a slight shift of its bands or slight doping could change these values greatly.", "In r²SCAN its bands' parts of the mean Hall coefficient for equal paths nearly cancel, so unequal scattering could change even its sign."]}, "run_times": ["r²SCAN relaxation of the crystal, with a search for lower electronic states, in our DFT code (8 atoms): 249 s on 32 vCPUs (Intel Xeon).", "r²SCAN Fermi sheets at 295 K, with their orbits in a magnetic field, in our DFT code (8 atoms): 49 s on 16 vCPUs (Intel Xeon).", "r²SCAN Fermi sheets at 0 K, with their orbits in a magnetic field, in our DFT code, 2 runs (8 atoms): 68 to 116 s each on 16 vCPUs (Intel Xeon).", "PBEsol Fermi sheets at 295 K, with their orbits in a magnetic field, in our DFT code (8 atoms): 103 s on 16 vCPUs (Intel Xeon).", "PBEsol Fermi sheets at 0 K, with their orbits in a magnetic field, in our DFT code (8 atoms): 36 s on 16 vCPUs (AMD EPYC 9755).", "LAK Fermi sheets at 295 K, with their orbits in a magnetic field, in our DFT code (8 atoms): 31 s on 16 vCPUs (AMD EPYC).", "LAK Fermi sheets at 0 K, with their orbits in a magnetic field, in our DFT code (8 atoms): 35 s on 16 vCPUs (Intel Xeon).", "HSE06 Fermi sheets at 295 K, with their orbits in a magnetic field, in our DFT code (8 atoms): 180 s on 16 vCPUs (Intel Xeon).", "HSE06 Fermi sheets at 0 K, with their orbits in a magnetic field, in our DFT code (8 atoms): 155 s on 16 vCPUs (AMD EPYC 9755).", "r²SCAN with spin–orbit coupling Fermi sheets at 295 K, with their orbits in a magnetic field, in our DFT code (8 atoms): 211 s on 16 vCPUs (Intel Xeon).", "r²SCAN with spin–orbit coupling Fermi sheets at 0 K, with their orbits in a magnetic field, in our DFT code (8 atoms): 122 s on 16 vCPUs (Intel Xeon).", "phonons and their Hall coefficient in our DFT code, with no result as it passed its time limit: 28,804 s on 32 vCPUs (Intel Xeon)."]}